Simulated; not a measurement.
{"formula": "LaY2Co6", "space_group": "P6/mmm", "property": "magnetic ground state among collinear orders", "method": {"name": "r²SCAN", "program": "dft", "known_error": "On metals of V to Ni other than oxides and halides in our tests, it told rightly whether a magnet has a net moment or is an antiferromagnet in 82 of 96, made strong magnets' net moments 14% too large on average, and gave moments to 13 of 22 that have no magnetic order. Its competing phases and elements may have used any of our builds. Put on one zero, their energies agreed within 0.13 meV per atom in nine of ten, but about one magnetic run in fifty ended in another state."}, "notes": ["The moments are spins alone, and a site's is that within a sphere whose radius is about 0.4 of its atom's shortest bond.", "r²SCAN puts the magnetic metals Cr, Fe and Co too low in energy beside many of their compounds, so one that has been made can seem unstable, most of all where that element is among its competing phases.", "Plain r²SCAN's moments in the antiferromagnetic metals that we tested were about right where the measured ones are large, but 1 to 2 μB too high where those are about 2 μB or less. Plain r²SCAN also gives moments, small or large, to many metals that have no magnetic order."], "caution": "Some of these results are doubtful; see the notes after them.", "structure": {"cell": {"a": 6.781, "c": 4.138}, "sites": [["La", "1a", 0, 0, 0], ["Y", "2c", "1/3", "2/3", 0], ["Co", "6k", 0.336, 0, 0.5]], "relaxed_in": "r²SCAN", "starting_structure": "a calculated one from the Alexandria database"}, "values": {"magnetic_order": "antiferromagnetic", "kind_of_order_is_decided_in_this_method": true, "net_moment_μB_per_formula_unit": 0.0, "site_moments_μB": {"Co": [1.66, -1.66]}, "list_of_orders": [{"order": "the ground state's order (spins opposed in none of the Co–Co pairs at 2.20 Å, none at 2.26 Å and all at 4.20 Å)", "energy_meV_per_magnetic_atom": -48}, {"order": "parallel spins", "energy_meV_per_magnetic_atom": 0}, {"order": "spins opposed in none of the Co–Co pairs at 2.20 Å, 1/3 at 2.26 Å and all at 4.20 Å (0.3 to 1.6 μB on Co)", "energy_meV_per_magnetic_atom": 83}, {"order": "spins opposed in 2/3 of the Co–Co pairs at 2.20 Å, none at 2.26 Å and all at 4.20 Å", "energy_meV_per_magnetic_atom": 99}, {"order": "spins opposed in all of the Co–Co pairs at 2.20 Å, 1/3 at 2.26 Å and none at 4.20 Å (0.9 to 1.3 μB on Co)", "energy_meV_per_magnetic_atom": 208}]}, "ground_state": {"method": "r²SCAN", "program": "dft", "energy_above_hull_meV_per_atom": 65}, "notes_on_the_results": {"notes": ["By their coarse meshes of k-points, the list's energies can be several meV off.", "Spins are parallel out to 3.95 Å, and opposed in all of the Co–Co pairs at 4.14 Å and in none at 4.50 Å. The spins form alternating (001) layers, 4.1 Å apart.", "This is the lowest state found from 15 collinear starts. The list's distances and energies, per Co, are from rougher runs with fewer k-points, on the structure relaxed from parallel spins. With the two compared states relaxed and with the full k-points, this state lies 54 meV per Co below parallel spins. The list leaves out further states, from +108 up."]}}